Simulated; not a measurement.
{"material": "amorphous SiO₂/largely crystalline HfO₂ with an oxide layer of 50% Li and 50% Sc", "family": "dipole layers between amorphous silica and largely crystalline hafnia", "design": {"dopant": "Sc", "codopant": "Li", "share": 50}, "added_cations_1e14_per_cm2": {"Li": 3.63, "Sc": 3.63}, "method": "Learned potentials made this structure. NEP89 quenched the two films, and PET-MAD relaxed them, and then, with every mass set to 25 u, melted the middle of the stack at 5000 K, held it at 3200 K for 4.5 ps, cooled it to 1400 K in 9 ps and then to 100 K, and relaxed it. r²SCAN at 500 eV (PAW, Γ point, dipole correction) then relaxed it for up to 12 steps, towards 0.12 eV/Å. Atoms tagged 0 stayed where the potentials put them, and those tagged 2 moved as one body. The undoped stacks' and crystalline oxides' values were calculated beforehand in the DFT code, with the same PAW files. A threshold shift is the vacuum step of a blank, which is the same stack with a layer of HfO₂, less this stack's.", "check_against_measurements": "This method missed its check: for six elements, differences between mean shifts were 0.32 V off, where 0.25 was allowed and predicting no change gives 0.44. That supports a large change's direction, and not its size. The other quantities are unchecked. No measured shift was compared for Li. Measured with Sc alone, in other stacks: −0.05 V for a whole film of its oxide, with fixed charge taken out (Adachi et al., ECS Transactions 11(4), 157, 2007).", "limits": "There is no silicon channel, gate metal or fixed charge, and the layer was put at the interface by hand. The potentials have no explicit long-range electrostatics. PET-MAD's energies favour large dipoles more than r²SCAN's do, so it probably exaggerates differences between layers. The slab's free faces can set its gap. The melt's height is fixed by an assumed volume for each oxide, which the added thickness mostly repeats.", "note": "This is one small glass. Its step scatters from glass to glass by 0.6 to 1.2 V, depending on the layer, so only the mean of many is a prediction. A state's shares are as the DFT code divides it among the atoms, and another division would give other shares.", "zero_of_the_shifts": "The blank only adds HfO₂ to HfO₂, which should shift nothing, yet its vacuum step lies 0.26 ± 0.05 V from that of the stack with no layer, for an unknown cause. So the zero of these shifts is unsure by about that much, and those from the blank were mostly more negative than the measured ones.", "threshold_shift_of_all_cells_V": {"mean": -0.654, "standard_error": 0.082, "cells": 128, "mean_from_the_stack_with_no_layer": -0.389}, "r2SCAN": {"vacuum_step_hafnia_less_silica_eV": -0.109, "slab_gap_eV": 4.23, "highest_filled_state_shares": {"O": 0.95, "Si": 0.0, "Hf": 0.05, "Li": 0.0, "Sc": 0.0}, "lowest_empty_state_shares": {"O": 0.68, "Si": 0.3, "Hf": 0.01, "Li": 0.0, "Sc": 0.01}, "threshold_shift_V": -0.688, "largest_force_left_eV_per_angstrom": 0.114, "dopants": {"Li": {"effective_coordination_number": 3.39, "oxygen_bond_angstrom": 1.993, "share_of_its_oxygens_on_Si": 0.29, "share_of_its_oxygens_on_Hf": 0.86}, "Sc": {"effective_coordination_number": 4.62, "oxygen_bond_angstrom": 2.057, "share_of_its_oxygens_on_Si": 0.53, "share_of_its_oxygens_on_Hf": 0.65}}, "Si_O_Si_bridges": 41, "oxygens_on_one_Si": 13, "O_O_bonds": 0}, "structure_from_the_learned_potentials": {"cell_angstrom": [10.5, 10.5, 28.0], "elements": "O Si O O Si O O O Si O O O Si Si O O Si O O Si Si Si O O O O O O O Si Si O O Si O Si Si O Si O O O O O O O Si O O Si O Si O Si O Si O O O Si O O O Si O O Si Si O O O O O O Hf O O Hf O Hf O Hf O O Hf O O O O O O Hf O O Hf Hf O O Hf O Hf O O O O O O Hf Hf Hf O Hf O Hf Hf O Hf O O O O Hf O O O Hf Hf O O Hf O O O Hf O O Hf O O O Hf O O O O Li O Li Sc O Sc Li Sc Li O Sc O O O O", "tags": "1110100111100111100000000110110111001101000010001111101001101001000010112221222212112121221121211111221121111122211211221122122112221211122212211111111111111111", "positions_angstrom": [[9.977, 6.587, 12.225], [2.257, 1.995, 14.024], [5.98, 6.204, 9.21], [5.727, 4.44, 7.422], [7.146, 8.722, 11.877], [9.86, 3.636, 6.022], [4.069, 10.345, 7.761], [7.586, 7.928, 10.531], [2.115, 0.863, 11.018], [6.884, 3.942, 9.825], [7.237, 10.426, 11.292], [3.89, 1.062, 5.418], [5.192, 7.603, 6.206], [5.973, 1.107, 11.229], [3.21, 5.727, 9.25], [1.603, 7.555, 10.222], [1.621, 6.146, 9.412], [2.062, 2.992, 5.771], [9.553, 6.292, 6.18], [6.739, 4.906, 8.58], [4.602, 10.347, 6.216], [10.162, 10.208, 6.648], [0.714, 2.523, 7.959], [4.682, 3.587, 5.334], [3.867, 2.398, 7.677], [8.307, 8.608, 12.977], [2.139, 1.607, 12.441], [0.279, 1.008, 5.851], [8.889, 1.706, 9.761], [8.543, 8.69, 9.466], [3.622, 2.554, 6.057], [0.726, 5.111, 10.324], [4.91, 0.752, 12.332], [8.863, 0.634, 11.04], [6.201, 0.14, 6.383], [4.479, 6.776, 9.05], [2.851, 8.245, 11.04], [0.715, 1.308, 10.315], [4.22, 1.172, 8.703], [3.148, 1.316, 9.882], [7.399, 4.626, 5.446], [4.439, 8.884, 5.508], [8.222, 4.952, 7.893], [5.248, 6.187, 5.412], [5.588, 1.205, 9.631], [1.017, 6.368, 7.888], [5.783, 4.693, 5.83], [9.318, 7.638, 8.516], [3.096, 7.577, 12.468], [10.358, 5.103, 11.734], [8.468, 4.811, 14.133], [6.835, 4.79, 14.006], [9.354, 1.168, 12.45], [8.778, 4.847, 6.347], [6.969, 2.316, 11.695], [7.301, 9.563, 6.886], [8.658, 9.953, 6.107], [0.544, 4.317, 12.998], [2.296, 9.767, 11.237], [10.303, 7.266, 7.272], [6.546, 4.76, 12.378], [10.142, 0.188, 8.202], [4.367, 7.405, 7.577], [7.379, 3.84, 11.334], [7.586, 9.566, 8.489], [0.325, 8.695, 6.618], [10.347, 1.604, 8.97], [0.586, 2.57, 6.343], [8.995, 4.098, 11.512], [6.732, 8.081, 6.484], [9.44, 9.661, 10.496], [4.172, 8.007, 10.087], [8.767, 9.454, 20.651], [5.268, 6.731, 20.85], [1.769, 8.206, 22.236], [7.098, 8.263, 18.107], [3.51, 1.81, 22.66], [0.015, 0.369, 21.13], [5.261, 4.202, 20.654], [0.015, 5.618, 21.137], [5.315, 5.808, 17.11], [5.27, 8.205, 22.241], [4.536, 8.908, 14.98], [1.788, 5.024, 16.86], [7.016, 0.367, 21.137], [2.061, 7.64, 17.6], [7.014, 1.807, 22.665], [5.192, 1.099, 16.315], [0.018, 9.501, 22.603], [1.766, 6.731, 20.848], [2.907, 3.413, 14.317], [8.688, 4.213, 18.533], [1.764, 1.482, 20.844], [9.72, 2.674, 18.004], [8.762, 2.954, 22.241], [8.61, 9.643, 14.815], [3.331, 10.49, 18.74], [3.306, 6.285, 14.911], [6.96, 2.072, 15.986], [3.488, 5.297, 19.039], [1.762, 2.953, 22.238], [7.021, 9.501, 22.614], [0.137, 5.201, 18.934], [3.901, 2.901, 18.159], [3.517, 7.061, 22.66], [7.017, 0.446, 14.586], [6.947, 3.248, 17.69], [5.292, 4.383, 18.49], [10.452, 1.448, 16.658], [4.568, 7.357, 13.865], [0.014, 1.806, 22.661], [3.516, 5.618, 21.135], [8.767, 6.732, 20.849], [3.326, 1.172, 17.116], [2.019, 3.972, 18.513], [8.765, 1.484, 20.848], [0.368, 6.538, 17.277], [8.926, 10.488, 16.699], [3.52, 9.503, 22.612], [0.019, 7.059, 22.664], [10.428, 9.304, 14.294], [8.601, 9.607, 18.544], [5.273, 9.452, 20.655], [5.266, 1.48, 20.851], [7.027, 5.454, 19.041], [8.769, 8.205, 22.238], [7.015, 5.617, 21.139], [8.808, 5.661, 17.109], [10.157, 8.176, 18.241], [3.515, 0.368, 21.134], [7.005, 4.249, 22.615], [1.772, 9.452, 20.651], [10.456, 0.159, 18.991], [5.262, 2.955, 22.24], [7.106, 0.268, 19.071], [8.917, 2.273, 15.413], [1.506, 9.331, 18.487], [8.756, 4.204, 20.657], [7.02, 7.057, 22.666], [1.762, 4.202, 20.654], [7.088, 6.72, 16.959], [0.008, 4.249, 22.611], [3.511, 4.252, 22.612], [3.057, 0.83, 14.85], [1.502, 10.413, 16.776], [1.635, 9.568, 15.037], [8.151, 7.849, 15.551], [3.45, 6.46, 16.89], [9.247, 6.71, 14.128], [6.314, 3.457, 14.766], [4.999, 0.18, 14.328], [10.262, 8.668, 12.337], [9.661, 2.838, 13.616], [5.658, 9.539, 18.817], [5.732, 8.434, 12.473], [1.886, 5.048, 14.75], [1.678, 2.363, 17.32], [0.3, 6.416, 15.256], [0.728, 1.988, 14.674], [6.238, 6.197, 14.54]]}, "structure_after_r2SCAN": {"cell_angstrom": [10.5, 10.5, 28.0], "elements": "O Si O O Si O O O Si O O O Si Si O O Si O O Si Si Si O O O O O O O Si Si O O Si O Si Si O Si O O O O O O O Si O O Si O Si O Si O Si O O O Si O O O Si O O Si Si O O O O O O Hf O O Hf O Hf O Hf O O Hf O O O O O O Hf O O Hf Hf O O Hf O Hf O O O O O O Hf Hf Hf O Hf O Hf Hf O Hf O O O O Hf O O O Hf Hf O O Hf O O O Hf O O Hf O O O Hf O O O O Li O Li Sc O Sc Li Sc Li O Sc O O O O", "tags": "1110100111100111100000000110110111001101000010001111101001101001000010112221222212112121221121211111221121111122211211221122122112221211122212211111111111111111", "positions_angstrom": [[9.951, 6.512, 12.048], [2.338, 1.95, 13.928], [5.977, 6.191, 9.214], [5.727, 4.44, 7.422], [7.13, 8.738, 11.815], [9.86, 3.636, 6.022], [4.069, 10.345, 7.761], [7.507, 7.917, 10.469], [2.115, 0.825, 10.978], [6.861, 3.872, 9.762], [7.246, 10.414, 11.226], [3.89, 1.062, 5.418], [5.192, 7.603, 6.206], [5.99, 1.104, 11.182], [3.232, 5.711, 9.226], [1.628, 7.494, 10.25], [1.645, 6.116, 9.39], [2.062, 2.992, 5.771], [9.553, 6.292, 6.18], [6.739, 4.906, 8.58], [4.602, 10.347, 6.216], [10.162, 10.208, 6.648], [0.714, 2.523, 7.959], [4.682, 3.587, 5.334], [3.867, 2.398, 7.677], [8.336, 8.54, 12.832], [2.152, 1.619, 12.352], [0.279, 1.008, 5.851], [8.887, 1.686, 9.751], [8.52, 8.668, 9.455], [3.622, 2.554, 6.057], [0.758, 5.028, 10.219], [4.897, 0.75, 12.241], [8.874, 0.591, 11.011], [6.201, 0.14, 6.383], [4.479, 6.776, 9.05], [2.873, 8.226, 11.042], [0.702, 1.263, 10.301], [4.22, 1.172, 8.703], [3.128, 1.292, 9.844], [7.399, 4.626, 5.446], [4.439, 8.884, 5.508], [8.222, 4.952, 7.893], [5.248, 6.187, 5.412], [5.602, 1.216, 9.588], [1.017, 6.368, 7.888], [5.783, 4.693, 5.83], [9.318, 7.638, 8.516], [3.162, 7.588, 12.469], [10.367, 5.029, 11.611], [8.572, 4.69, 13.958], [6.944, 4.721, 13.882], [9.352, 1.07, 12.443], [8.778, 4.847, 6.347], [7.005, 2.285, 11.658], [7.301, 9.563, 6.886], [8.658, 9.953, 6.107], [0.6, 4.252, 12.842], [2.288, 9.735, 11.198], [10.303, 7.266, 7.272], [6.597, 4.749, 12.264], [10.142, 0.188, 8.202], [4.367, 7.405, 7.577], [7.416, 3.79, 11.249], [7.586, 9.566, 8.489], [0.325, 8.695, 6.618], [10.347, 1.604, 8.97], [0.586, 2.57, 6.343], [9.032, 4.027, 11.35], [6.732, 8.081, 6.484], [9.442, 9.617, 10.462], [4.188, 8.004, 10.08], [8.828, 9.484, 20.318], [5.328, 6.761, 20.518], [1.829, 8.235, 21.904], [7.107, 8.275, 17.851], [3.57, 1.839, 22.327], [0.075, 0.399, 20.797], [5.322, 4.232, 20.321], [0.075, 5.648, 20.804], [5.378, 5.797, 16.806], [5.331, 8.234, 21.908], [4.649, 8.775, 15.008], [1.758, 4.968, 16.569], [7.076, 0.397, 20.805], [2.121, 7.612, 17.286], [7.074, 1.837, 22.332], [5.289, 0.997, 16.115], [0.078, 9.53, 22.271], [1.826, 6.76, 20.516], [2.997, 3.357, 14.22], [8.76, 4.25, 18.224], [1.825, 1.511, 20.512], [9.88, 2.736, 17.862], [8.822, 2.984, 21.908], [8.773, 9.676, 14.555], [3.425, 10.458, 18.481], [3.432, 6.153, 14.748], [7.027, 1.995, 15.818], [3.54, 5.309, 18.696], [1.823, 2.983, 21.905], [7.082, 9.53, 22.281], [0.188, 5.266, 18.642], [3.991, 2.904, 17.842], [3.578, 7.091, 22.327], [7.095, 0.4, 14.372], [7.035, 3.234, 17.46], [5.354, 4.379, 18.178], [10.535, 1.397, 16.594], [4.674, 7.29, 13.826], [0.075, 1.836, 22.328], [3.576, 5.648, 20.802], [8.827, 6.761, 20.517], [3.418, 1.136, 16.883], [2.068, 3.965, 18.224], [8.825, 1.514, 20.515], [0.414, 6.547, 16.974], [9.013, 10.45, 16.441], [3.58, 9.533, 22.279], [0.08, 7.088, 22.332], [10.559, 9.258, 13.99], [8.627, 9.562, 18.241], [5.334, 9.481, 20.322], [5.326, 1.51, 20.518], [7.094, 5.506, 18.701], [8.829, 8.234, 21.905], [7.076, 5.646, 20.806], [8.872, 5.672, 16.77], [10.233, 8.169, 17.989], [3.576, 0.397, 20.802], [7.066, 4.279, 22.282], [1.832, 9.482, 20.318], [10.524, 0.192, 18.628], [5.322, 2.985, 21.907], [7.184, 0.31, 18.72], [8.986, 2.239, 15.309], [1.573, 9.283, 18.196], [8.817, 4.233, 20.324], [7.08, 7.087, 22.333], [1.823, 4.232, 20.322], [7.14, 6.728, 16.712], [0.068, 4.279, 22.278], [3.571, 4.282, 22.279], [3.161, 0.745, 14.657], [1.596, 10.374, 16.517], [1.719, 9.554, 14.782], [8.299, 7.908, 15.373], [3.505, 6.398, 16.713], [9.232, 6.669, 13.97], [6.369, 3.417, 14.626], [5.11, 0.02, 14.187], [10.347, 8.543, 12.144], [9.742, 2.777, 13.55], [5.692, 9.592, 18.467], [5.725, 8.58, 12.488], [1.934, 5.01, 14.509], [1.779, 2.302, 17.144], [0.378, 6.413, 14.954], [0.815, 1.94, 14.58], [6.46, 6.191, 14.396]]}, "run_times": ["melt and quench of 2 cells with the learned potential PET-MAD, 64 runs (160 atoms): 2,253 to 5,041 s each on 4 vCPUs (AMD EPYC, Intel Xeon).", "r²SCAN relaxation, 128 runs (160 atoms): 98 to 742 s each on 16 vCPUs (AMD EPYC, Intel Xeon).", "HSE06 single point, 4 runs (160 atoms): 437 to 565 s each on 16 vCPUs (AMD EPYC)."]}